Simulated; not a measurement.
{"material": "amorphous Si₆₆C₃₄ at 2.531 g/cm³", "family": "covalent amorphous films", "design": {"base": "Si", "second": "C", "second_percent": 34, "third": null, "third_percent": 0, "fourth": null, "fourth_percent": 0, "packing": 102}, "nominal_atomic_percent": {"C": 34.0, "Si": 66.0}, "method": "One cell of this glass, which learned potentials quenched from the melt and DFT then relaxed. One cell's values scatter about the glass's. Springs hindered gas molecules from forming while it was hot, and where there is Si they also hinder any O from bonding to C or H. The density is an input. So fast a quench leaves far more dangling bonds than a real film has, and the composition may really crystallise or unmix. VASP then calculated the cells in r²SCAN+rVV10 at one k-point, without spin. A learned potential proposes how the ions follow a strain or a field, and directions in which it slides are pinned. That can leave one cell's modulus a fifth too high. The moduli are Voigt's averages, an upper bound. Neighbours are counted within 0.4 Å of the sum of their covalent radii but not across four-membered rings, and their means are over the atoms other than hydrogen. The mean bond length averages each kind of bond's median, and leaves out bonds to hydrogen. The formation energy is from the elements' crystals and molecules, with no correction. The electrons' responses are plain r²SCAN's. The spectrum is of independent electrons on a finer mesh, with the empty bands raised by HSE06's shift. The index is at 633 nm, from ε∞ in a finite field, with that spectrum's dispersion.", "check_against_measurements": {"summary": "Against measurements on deposited films, at their measured densities, this method's mean error, and its root-mean-square error in a change, were: Young's modulus 15% high and 31% (9 cases, and 4 with no value); index 31% high and 76% (10 cases, and 7 with no value); dielectric constant κ 4% low and 23% (13 cases, and 1 with no value). Over amorphous materials of all sorts, they were 1% high and 2% for 50 bond lengths, and 1% high and 13% for 53 coordination numbers. The index did no better than predicting no change. No formation energy or thermal conductivity was compared.", "properties": {"Young's modulus": {"bar": "missed, with an error in a change of 31%, against a bar of 22% and 143% for predicting no change", "least_change_taken_as_resolved": "37%"}, "dielectric constant κ": {"bar": "missed, with an error in a change of 23%, against a bar of 15% and 40% for predicting no change", "least_change_taken_as_resolved": "27%"}, "mean bond length": {"bar": "missed, with an error in a change of 2.7% among films, against a bar of 2% and 22% for predicting no change", "least_change_taken_as_resolved": "4%"}, "mean coordination number": {"bar": "missed, with an error in a change of 13% (15% among films), against a bar of 10% and 69% for predicting no change", "least_change_taken_as_resolved": "17%"}}, "failed": {"refractive index": "an error in a change of 76%, against a bar of 3.5% and 18% for predicting no change"}}, "atoms_in_the_cell": {"C": 34, "Si": 66}, "density_g_per_cm3": 2.531, "youngs_modulus_gpa": 175.782, "mean_coordination": 3.94, "mean_bond_length_angstrom": 2.073, "formation_energy_ev_per_atom": 0.262, "pressure_gpa": -6.305, "bulk_modulus_gpa": 89.853, "shear_modulus_gpa": 74.868, "failures": [], "structure_from_the_learned_potential": {"cubic_cell_side_angstrom": 11.406, "positions_angstrom": {"C": [[9.557, 3.534, 10.207], [5.039, 4.557, 2.514], [6.708, 4.361, 11.07], [2.791, 7.584, 9.143], [3.868, 7.741, 6.689], [5.329, 10.643, 5.874], [4.562, 0.5, 5.536], [7.108, 1.842, 9.174], [9.845, 5.827, 0.241], [4.268, 3.028, 9.561], [0.041, 6.111, 9.058], [5.496, 5.738, 8.399], [2.045, 5.982, 1.856], [3.441, 1.783, 3.077], [4.131, 7.535, 3.502], [4.184, 5.756, 11.12], [2.084, 2.398, 5.782], [3.181, 8.566, 0.378], [3.108, 5.28, 4.854], [2.696, 10.024, 0.1], [5.884, 8.235, 10.077], [6.481, 2.077, 3.669], [6.844, 8.383, 7.149], [7.289, 8.19, 3.716], [0.377, 8.318, 0.142], [2.688, 4.877, 7.688], [6.493, 6.958, 1.38], [5.969, 6.066, 5.374], [8.342, 6.181, 8.977], [5.199, 3.264, 6.588], [1.454, 3.977, 10.637], [5.67, 9.671, 1.468], [5.528, 1.655, 0.766], [8.559, 9.016, 0.656]], "Si": [[10.701, 1.121, 8.179], [3.008, 1.036, 4.7], [7.127, 11.239, 5.674], [5.127, 9.128, 6.968], [1.664, 2.316, 0.104], [3.832, 9.869, 1.565], [9.493, 6.789, 5.811], [6.174, 4.878, 6.824], [9.687, 1.242, 2.434], [7.756, 6.585, 2.722], [9.917, 7.256, 9.057], [0.366, 11.401, 2.535], [8.463, 4.936, 7.468], [1.499, 10.527, 4.543], [3.325, 3.869, 6.148], [5.888, 1.876, 5.45], [9.961, 7.791, 11.355], [7.561, 0.473, 3.336], [1.198, 5.341, 5.018], [1.414, 1.977, 7.562], [2.176, 8.077, 7.401], [1.087, 5.922, 7.392], [1.283, 7.117, 10.19], [4.408, 0.218, 7.358], [2.331, 5.447, 0.069], [2.72, 8.888, 3.322], [7.719, 3.308, 4.331], [8.432, 5.027, 10.558], [5.035, 2.523, 2.505], [6.941, 2.447, 11.092], [5.721, 8.181, 2.704], [9.819, 5.35, 2.105], [0.795, 9.867, 6.797], [7.364, 11.262, 9.232], [0.795, 10.229, 0.332], [1.745, 2.023, 2.45], [6.406, 5.075, 3.831], [6.719, 7.162, 8.694], [3.534, 5.664, 3.025], [10.105, 8.724, 7.2], [1.797, 7.837, 1.399], [8.658, 9.212, 2.774], [7.26, 7.471, 5.487], [2.22, 11.269, 8.138], [3.988, 1.736, 10.971], [0.817, 3.119, 4.436], [5.399, 9.918, 9.304], [0.499, 6.056, 2.939], [4.249, 6.764, 5.196], [3.783, 6.359, 8.038], [9.336, 1.809, 0.123], [2.476, 3.557, 9.014], [8.326, 10.853, 11.369], [8.081, 9.889, 7.342], [10.249, 7.543, 3.622], [6.445, 11.383, 1.33], [5.637, 5.391, 0.918], [9.912, 3.282, 3.552], [11.387, 0.806, 10.513], [5.391, 2.216, 8.251], [4.1, 7.588, 10.522], [8.892, 2.737, 8.637], [5.178, 4.665, 9.923], [3.467, 10.982, 10.119], [6.724, 8.481, 0.341], [11.061, 4.71, 10.343]]}}, "structure_relaxed_by_dft": {"cubic_cell_side_angstrom": 11.406, "positions_angstrom": {"C": [[9.56, 3.552, 10.226], [5.027, 4.539, 2.515], [6.703, 4.361, 11.072], [2.795, 7.585, 9.13], [3.874, 7.733, 6.682], [5.355, 10.635, 5.857], [4.575, 0.508, 5.558], [7.111, 1.856, 9.156], [9.853, 5.848, 0.261], [4.26, 3.043, 9.561], [0.047, 6.126, 9.061], [5.485, 5.741, 8.41], [2.018, 5.96, 1.868], [3.449, 1.754, 3.09], [4.117, 7.519, 3.485], [4.18, 5.763, 11.131], [2.075, 2.375, 5.78], [3.165, 8.571, 0.343], [3.117, 5.271, 4.86], [2.693, 10.044, 0.08], [5.888, 8.246, 10.081], [6.513, 2.08, 3.637], [6.846, 8.367, 7.153], [7.29, 8.174, 3.726], [0.384, 8.328, 0.149], [2.685, 4.868, 7.672], [6.501, 6.938, 1.394], [5.965, 6.05, 5.367], [8.344, 6.181, 8.98], [5.191, 3.258, 6.588], [1.456, 3.99, 10.644], [5.665, 9.664, 1.481], [5.54, 1.654, 0.762], [8.552, 9.043, 0.697]], "Si": [[10.637, 1.072, 8.09], [3.001, 1.0, 4.722], [7.141, 11.221, 5.684], [5.123, 9.121, 6.971], [1.653, 2.313, 0.109], [3.828, 9.852, 1.544], [9.486, 6.759, 5.824], [6.16, 4.877, 6.841], [9.694, 1.248, 2.366], [7.757, 6.55, 2.734], [9.909, 7.255, 9.059], [0.352, 11.389, 2.515], [8.454, 4.915, 7.462], [1.5, 10.504, 4.538], [3.327, 3.855, 6.139], [5.922, 1.887, 5.461], [9.965, 7.814, 11.375], [7.611, 0.475, 3.302], [1.204, 5.351, 5.051], [1.376, 2.0, 7.559], [2.169, 8.068, 7.386], [1.092, 5.936, 7.396], [1.295, 7.127, 10.195], [4.392, 0.239, 7.378], [2.331, 5.447, 0.076], [2.706, 8.864, 3.297], [7.751, 3.278, 4.442], [8.427, 5.044, 10.578], [5.033, 2.509, 2.497], [6.947, 2.447, 11.072], [5.711, 8.164, 2.707], [9.812, 5.378, 2.122], [0.799, 9.862, 6.799], [7.374, 11.284, 9.195], [0.79, 10.245, 0.324], [1.748, 2.039, 2.456], [6.398, 5.025, 3.841], [6.718, 7.155, 8.698], [3.524, 5.652, 3.03], [10.124, 8.7, 7.191], [1.802, 7.829, 1.385], [8.623, 9.185, 2.778], [7.26, 7.454, 5.499], [2.183, 11.308, 8.148], [3.988, 1.737, 10.962], [0.81, 3.144, 4.452], [5.408, 9.94, 9.296], [0.516, 6.082, 3.003], [4.252, 6.762, 5.189], [3.779, 6.346, 8.02], [9.365, 1.956, 0.08], [2.464, 3.565, 9.003], [8.304, 10.879, 11.361], [8.101, 9.873, 7.326], [10.314, 7.622, 3.656], [6.444, 11.383, 1.325], [5.627, 5.38, 0.924], [9.94, 3.248, 3.591], [11.382, 0.788, 10.464], [5.388, 2.231, 8.266], [4.104, 7.593, 10.518], [8.92, 2.747, 8.616], [5.171, 4.675, 9.932], [3.472, 11.007, 10.105], [6.706, 8.472, 0.354], [11.072, 4.731, 10.351]]}}, "run_times": ["melt and quenches on learned NEPs in LAMMPS, and an anneal on PET-MAD-S 1.6, 6 runs (100 atoms): 3,334 to 4,359 s each on 4 vCPUs (AMD EPYC, Intel Xeon).", "r²SCAN+rVV10 relaxation in VASP, 6 runs (100 atoms): 315 to 835 s each on 16 vCPUs (AMD EPYC, Intel Xeon).", "r²SCAN response to a field in VASP, 4 runs (100 atoms): 899 to 2,763 s each on 16 vCPUs (AMD EPYC, Intel Xeon).", "r²SCAN+rVV10 force constants in VASP, 4 runs (100 atoms): 303 to 672 s each on 16 vCPUs (AMD EPYC, Intel Xeon).", "r²SCAN+rVV10 elastic constants in VASP, 6 runs (100 atoms): 518 to 1,194 s each on 16 vCPUs (AMD EPYC, Intel Xeon).", "HSE06 levels in VASP, 4 runs (100 atoms): 69 to 124 s each on 16 vCPUs (AMD EPYC, Intel Xeon).", "r²SCAN optical spectrum in VASP, 4 runs (100 atoms): 257 to 617 s each on 16 vCPUs (AMD EPYC, Intel Xeon)."]}